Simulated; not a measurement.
{"step": "Al(CH3CH(CH2)CH3)3I* + Cu* → Al(CH3CH(CH2)CH3)2I* + Cu(CH3CH(CH2)CH3)*", "abbreviations": {"CH3CH(CH2)CH3": "isobutyl, C4H9"}, "face": "θ-CuAl₂(001)", "about": "Part of a network of reactions for the thermal atomic layer deposition of CuAl2 on itself. The slab was cut from the crystal at rev-vdW-DF2's lattice (a = 6.044, c = 4.870 Å), and is 7.1 Å thick, with its lowest 55% of atoms held and Al outermost. In rev-vdW-DF2 it had the lowest surface energy of 29 endings of 9 low-index faces that aren't polar, each in its smallest cell, at chemical potentials midway between those of the film's equilibria with its two neighbouring solids. In rev-vdW-DF2's tests of this slab with Cl, CO and an adatom, a finer k-mesh than the energies' moved an energy of adsorption by up to 0.07 eV (5.8%), a wider cell (where the site was the same) by 0.02 eV (1.8%), and more held layers by 0.10 eV (8.0%), where the percentages are of those energies' mean size. The film is taken to be this form of the crystal, though it may grow in another, or be amorphous.", "method": "Plane-wave PAW DFT in our DFT code. rev-vdW-DF2 made the structures and vibrations, from starts that learned potentials proposed, and r²SCAN+rVV10, optB88-vdW and RPBE are single points on those structures. optB88-vdW is close kin to rev-vdW-DF2, so their agreement shows little, and RPBE has no dispersion, so it binds large fragments too weakly. A star marks what is adsorbed. Each fragment is alone in its cell on a clean face, where a film that grows is crowded and rough. Energies are electronic, with no zero-point energy unless they say so. The slab is Al80Cu30, with its lowest 60 atoms held, in a cell of 1.83 nm² by 27.5 Å, with a dipole correction. Its k-mesh is 2×2 shifted for structures and 3×3 for energies, which are extrapolated from a Gaussian smearing of 0.2 eV. Each energy had a search for lower electronic states. rev-vdW-DF2's also tested for a magnet, and the other methods have spin only where it found one. Wavenumbers are with the slab held still, so by the reduced mass the stretch of a bond to one of its atoms is too low, by up to about half where that atom is much the lighter. Reactants and products are each at their lowest found, and apart, from runs that aren't among those timed here. Atoms count as bonded within 1.22 times the sum of their covalent radii plus 0.1 Å, and hollows of different stacking aren't told apart.", "search": "The learned potential PET-MAD began 36 scans and 80 guesses with the bonds half made, and refined the lowest, which it also tried at 24 other places. Another learned potential climbed from 32 copies of the lowest tops. DFT tried 1 of the lowest paths, and a lower one may exist. Moves between sites and conformers are taken to be faster than the step. One calculator jumped between all these structures, which is the likely cause of any warning on its trajectory's energy.", "known_errors": ["Against 15 barriers of small molecules on Ru, Rh, Ir and NiAl, derived from measurements (three are those of functionals that match molecular beams, one of them RPBE), the mean absolute error was 0.41 eV (46% of the mean size) in rev-vdW-DF2, 0.50 (55%) in r²SCAN+rVV10, 0.35 (39%) in optB88-vdW and 0.16 (18%) in RPBE. On average rev-vdW-DF2 put the 7 from the gas 0.56 eV (77%) too low, the 5 splittings on the surface 0.29 eV (31%) too low and the 3 recombinations 0.28 eV (22%) too high. In rev-vdW-DF2, 29 differences between them of over 0.2 eV (0.87 on average) were 58% off, and 86% had the right sign. So rev-vdW-DF2 missed our pass mark (0.2 eV and 25%, with differences under 50% off and 85% right in sign). RPBE met it. Trends between faces are barely tested. No measured case had a halogen, a precursor or a large ligand, or was on Mo or a silicide.", "In all 26 whole reactions that were checked against tabulated enthalpies (of metal halides, carbonyls and RuO₄), all four methods put the way from the gaseous precursor to the film too far uphill, by a mean 1.6 to 1.9 eV a molecule (47% to 57% of the mean size). Their spread doesn't show this error, and how it's shared among the steps is unknown.", "A random 162 steps were searched again on PET-MAD alone, about three times as hard and from another seed. In rev-vdW-DF2 its top was over 0.1 eV lower (about 14% of a typical barrier) in 24, and that much higher in 11. Only 10 of the lower ones were converged saddles that lead to the products, and those were at most 0.5 eV lower.", "As a test of the program alone, VASP made r²SCAN+rVV10 single points on the same structures for 1099 steps of smaller fragments without spin. Its barriers differed from our DFT code's by a mean 0.004 eV (0.6% of their mean size), and by at most 0.03."], "outcome": "The top is a saddle that was converged on DFT's forces, with a negative curvature along its mode. DFT relaxations from its two sides gave the structures before and after it. Those could stop at 0.05 eV/Å, so either may be a shelf and no true minimum. It's the highest point of a path of several stages, not all of which DFT followed. The saddle's mode hardly changes the reacting Al–C or C–Cu distance, so it's mainly another motion, such as a turn, a slide or an approach to the slab.", "top_above_the_reactants_eV": {"rev-vdW-DF2": 0.48, "r²SCAN+rVV10": 0.55, "optB88-vdW": 0.55, "RPBE": 0.36, "range": "0.19 eV, 39% of their mean size (0.07 eV without RPBE)"}, "reaction_energy_eV": {"rev-vdW-DF2": -0.39, "r²SCAN+rVV10": -0.33, "optB88-vdW": -0.26, "RPBE": -0.49, "range": "0.23 eV, 63% of their mean size (0.13 eV without RPBE)", "signs": "agree"}, "rates": {"about": "By transition-state theory, at kT/h over the highest in free energy of the top and the two sides, with no tunnelling, diffusion or count of equivalent paths. Where two fragments meet, a constant is per site, and is to be multiplied by both coverages. The adsorbate's atoms vibrate harmonically on a rigid slab, with imaginary modes and those under 50 cm⁻¹ raised to that, which understates the entropy of what is loosely bound.", "°C": [200, 300, 400], "forward": {"rev-vdW-DF2_zero_point_change_to_the_top_eV": 0.02, "rev-vdW-DF2_prefactor_over_the_top_at_300_°C_per_s": "6.5e+12", "log10_rate_constant_per_s": {"rev-vdW-DF2": [7.4, 8.4, 9.0], "r²SCAN+rVV10": [6.7, 7.8, 8.5], "optB88-vdW": [6.7, 7.7, 8.5], "RPBE": [8.7, 9.4, 10.0], "range": [2.0, 1.7, 1.5], "range_without_RPBE": [0.7, 0.7, 0.5]}}, "backward": {"rev-vdW-DF2_zero_point_change_to_the_top_eV": 0.04, "rev-vdW-DF2_prefactor_over_the_top_at_300_°C_per_s": "6.5e+11", "log10_rate_constant_per_s": {"rev-vdW-DF2": [2.1, 3.8, 5.0], "r²SCAN+rVV10": [2.0, 3.7, 4.9], "optB88-vdW": [2.8, 4.3, 5.4], "RPBE": [2.4, 4.0, 5.1], "range": [0.8, 0.6, 0.5], "range_without_RPBE": [0.8, 0.6, 0.5]}}}, "in_rev-vdW-DF2": {"apart": {"Al(CH3CH(CH2)CH3)3I*": "I to 1 Al", "Cu*": "Cu to 4 Al and 2 Cu", "Al(CH3CH(CH2)CH3)2I*": "Al to 2 Al; I to 1 Al", "Cu(CH3CH(CH2)CH3)*": "Cu to 4 Al and 1 Cu"}, "along_the_path": {"before": {"eV_against_the_top_on_the_structures_mesh": -0.37, "parting_Al1–C15_Å": 2.06, "forming_C15–Cu42_Å": 2.24, "bonded": "I to 1 Al; Cu to 4 Al and 1 Cu"}, "top": {"eV_against_the_top_on_the_structures_mesh": 0.0, "parting_Al1–C15_Å": 2.72, "forming_C15–Cu42_Å": 1.97, "bonded": "I to 1 Al; Cu to 4 Al and 1 Cu"}, "after": {"eV_against_the_top_on_the_structures_mesh": -0.67, "parting_Al1–C15_Å": 3.01, "forming_C15–Cu42_Å": 2.02, "bonded": "Al to 1 Al; I to 1 Al; Cu to 4 Al and 1 Cu"}}, "at_the_top": {"bonds_to_the_slab_Å": {"I41–Al(s)": [2.91], "Cu42–Cu(s)": [2.39], "Cu42–Al(s)": [2.57, 2.57, 2.57, 2.59]}, "own_bonds_Å": {"Al1–C2": 1.97, "C2–C5": 1.54, "C5–C7": 1.53, "C5–C11": 1.53, "C15–C18": 1.55, "C18–C20": 1.53, "C18–C24": 1.53, "Al1–C28": 1.98, "C28–C31": 1.54, "C31–C33": 1.53, "C31–C37": 1.53, "Al1–I41": 2.69, "C15–Cu42": 1.97}, "bader_charge_e": -1.01, "bader_charges_e": {"Al1": 2.13, "C2": -0.68, "C5": 0.09, "C7": 0.01, "C11": 0.03, "C15": -0.28, "C18": 0.09, "C20": 0.02, "C24": 0.02, "C28": -0.68, "C31": 0.1, "C33": 0.01, "C37": 0.01, "I41": -0.75, "Cu42": -0.51}, "work_function_eV": {"clean": 4.06, "with_it": 3.83}, "d_band_centre_of_the_bonded_atoms_when_clean_eV": -3.83, "largest_move_of_a_slab_atom_Å": 0.17, "wavenumbers_cm-1": "47i 15 25 28 33 47 53 56 60 66 69 81 86 96 104 113 127 132 139 157 170 199 207 210 231 240 259 266 274 293 308 331 343 368 379 386 409 416 483 534 554 614 635 652 671 791 799 814 890 896 897 913 927 933 941 942 949 952 997 999 1007 1018 1058 1107 1130 1145 1163 1165 1171 1187 1192 1197 1280 1300 1303 1304 1313 1316 1337 1341 1343 1358 1361 1362 1381 1386 1407 1420 1421 1424 1431 1431 1434 1442 1446 1448 1449 1451 1452 2778 2866 2869 2881 2882 2891 2905 2906 2911 2916 2918 2919 2923 2925 2959 2962 2967 2972 2977 2979 2983 2989 2990 2993 2993 2996 3005", "structure_Å": "Al1 0.00 0.00 4.28; C2 1.10 -1.37 5.17; H3 1.87 -0.79 5.73; H4 0.42 -1.78 5.94; C5 1.81 -2.53 4.45; H6 1.08 -3.06 3.82; C7 2.93 -2.04 3.52; H8 3.69 -1.46 4.08; H9 3.43 -2.88 3.03; H10 2.54 -1.38 2.73; C11 2.37 -3.54 5.45; H12 2.85 -4.39 4.94; H13 3.12 -3.07 6.10; H14 1.57 -3.94 6.10; C15 -1.66 -1.90 3.27; H16 -1.81 -0.88 3.70; H17 -0.72 -2.33 3.64; C18 -2.82 -2.75 3.86; H19 -3.77 -2.39 3.43; C20 -2.89 -2.61 5.38; H21 -1.96 -2.96 5.85; H22 -3.04 -1.56 5.68; H23 -3.73 -3.20 5.80; C24 -2.66 -4.23 3.49; H25 -2.69 -4.38 2.40; H26 -3.46 -4.84 3.94; H27 -1.69 -4.61 3.86; C28 -1.26 1.15 5.28; H29 -1.69 0.47 6.04; H30 -0.57 1.81 5.83; C31 -2.40 2.02 4.70; H32 -2.84 2.57 5.55; C33 -1.88 3.07 3.70; H34 -2.70 3.74 3.39; H35 -1.48 2.58 2.80; H36 -1.08 3.69 4.13; C37 -3.52 1.20 4.06; H38 -3.17 0.69 3.15; H39 -3.91 0.44 4.75; H40 -4.36 1.85 3.76; I41 1.64 1.66 2.94; Cu42 -1.51 -1.68 1.32; Al(s) 1.60 0.97 0.12; Cu(s) -1.52 -1.65 -1.07; Al(s) 0.75 -1.54 0.06; Al(s) -1.42 -3.91 0.06; Al(s) -1.52 0.59 0.12; Al(s) -3.77 -1.70 0.09"}}, "notes": ["Whatever has over nine atoms other than H is in a wider cell than the rest. Each energy is taken against its own cell's clean slab."], "doubts": ["Some of these results are doubtful; see the notes after them."], "notes_on_the_results": {"doubts": ["Cu* moves distant atoms of the slab by up to 0.63 Å, so its energy may include a change of the face itself."]}, "run_times": ["a search for a fragment's poses with the learned potential PET-MAD (151 atoms): 1,490 s on 16 vCPUs (AMD EPYC).", "a search for a step's saddles with the learned potential PET-MAD (152 atoms): 7,578 s on 16 vCPUs (Intel Xeon).", "rev-vdW-DF2 search for a saddle and its ends in our DFT code, with the learned potential PET-MAD choosing the steps (152 atoms): 1,744 s on 16 vCPUs (Intel Xeon).", "rev-vdW-DF2 relaxation of a slab in our DFT code (110 atoms): 31 s on 16 vCPUs (AMD EPYC).", "rev-vdW-DF2 single point on a slab in our DFT code, with a search for lower electronic states, 3 runs (110 to 152 atoms): 26 to 293 s each on 16 vCPUs (AMD EPYC).", "r²SCAN+rVV10 single point on a slab in our DFT code, with a search for lower electronic states, 2 runs (110 to 152 atoms): 165 to 334 s each on 16 vCPUs (AMD EPYC, Intel Xeon).", "optB88-vdW single point on a slab in our DFT code, with a search for lower electronic states, 2 runs (110 to 152 atoms): 61 to 75 s each on 16 vCPUs (AMD EPYC).", "RPBE single point on a slab in our DFT code, with a search for lower electronic states, 2 runs (110 to 152 atoms): 47 to 135 s each on 16 vCPUs (AMD EPYC).", "searches for saddles and their ends with a learned potential, and not DFT (152 atoms): 44 s on one shared H100.", "rev-vdW-DF2 force constants of an adsorbate by finite differences in our DFT code, 7 runs (152 atoms): 934 to 1,918 s each on 16 vCPUs (AMD EPYC, Intel Xeon)."]}